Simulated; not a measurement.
{"formula": "AgCd2GaSe4", "space_group": "I-42m", "property": "point defect", "of": {"defect": "Ag on Cd's site"}, "method": {"name": "DD-RSH-CAM supercell at one k-point, with the atoms held where r²SCAN+rVV10 left them after a search in PBEsol, and corrected for its size", "program": "VASP 6.6.1, with our DFT code for the band gap and the permittivities, and pydefect 0.10.1 for the correction", "known_error": "This sort of defect wasn't checked systematically, but donors' levels deeper than 0.1 eV were 0.4 eV from measured ones on average, and anion vacancies' 0.2 eV."}, "notes": ["Charges from +3 to −3 were calculated, in a supercell of 48 atoms whose images lie 11.2 Å apart. There, at one mean-value k-point, away from Γ, VASP relaxed 18 defect structures with PBEsol, and then, with r²SCAN+rVV10, the best at each charge that the defect held. A relaxation stops, often at its first step in the second functional, once it is predicted to gain under 4 meV more in the first or 8 meV in the second, and that gain is counted. One that runs out of steps may have up to 50 meV left. The size correction (after Kumagai and Oba) uses a static permittivity of 10.1 to 10.2 by axis.", "Where Ag has a partly filled d or f shell, its levels are less sure, since its structures and spins come from semilocal functionals, and a hybrid too can misplace such a shell.", "Each charge's spin was chosen at a k-point that splits degenerate levels, and in PBEsol unless another came close there, so a higher one may be the true one. Only the nearest neighbours are listed, so longer bonds may be left out.", "The remaining notes are on the crystal's structure and ground state.", "r²SCAN+rVV10 puts Cu's and Ag's filled d levels too high, so such a compound's gap is typically 0.6 to 1.1 eV too narrow, and can close."], "caution": "Some of these results are doubtful; see the notes after them.", "structure": {"cell": {"a": 6.053, "c": 11.533}, "sites": [["Ag", "2a", 0, 0, 0], ["Cd", "4d", 0, 0.5, 0.25], ["Ga", "2b", 0, 0, 0.5], ["Se", "8i", 0.2334, 0.2334, 0.383]], "relaxed_in": "r²SCAN+rVV10", "starting_structure": "a calculated one from the Alexandria database"}, "values": {"host_band_gap_eV": 1.94, "stable_charges": [0, -1], "further_charges_may_be_stable": true, "transition_levels": [{"charges": "0/-1", "above_valence_band_eV": 0.48, "below_conduction_band_eV": 1.45}]}, "ground_state": {"method": "r²SCAN+rVV10", "program": "our DFT code", "energy_above_hull_meV_per_atom": 2, "magnetic_order": "none"}, "notes_on_the_results": {"notes": ["VASP then ran DD-RSH-CAM on five of the defect's structures and on the perfect cell, with the atoms held. Those are the states that were stable in r²SCAN or might become so, with any other spin that lay lowest in PBEsol but that neither of the two could hold, and the hybrid hasn't tested any other charge. The valence-band top is the perfect cell's highest level, moved by r²SCAN's step from its k-point to the true top, and the gap of 1.9 eV is DD-RSH-CAM's by our DFT code. DD-RSH-CAM's share of exact exchange falls from 100% at short range to 14% at long range, which is the inverse of the crystal's electronic permittivity, and is half way between at 0.4 Å.", "A charge of +1 isn't counted, since its last carriers may belong to the host, and stay near the defect only in so small a cell. But it may be a real state of the defect.", "As the Fermi level rises through the gap, the defect's charge seems to go from +1 to 0, then −1. (+1/0) isn't settled, and came out 0.13 eV above the valence-band top and 1.80 eV below the conduction-band bottom. (0/−1) lies 0.48 eV above the valence-band top and 1.45 eV below the conduction-band bottom.", "Counting from the valence-band top, the study from r²SCAN+rVV10's energies, in HSE06's gap of 1.4 eV, has (0/−1) at 0.51 eV. That puts (0/−1) 0.93 eV below HSE06's conduction-band bottom.", "At a charge of −1, it has 4 Se at 2.60 Å, where Cd had 4 Se at 2.64 Å. At a charge of 0, with one unpaired electron and 56% of the atoms' spin on four Se and one Ag, it has 4 Se at 2.59 Å, where Cd had 4 Se at 2.64 Å. At a charge of +1, with two unpaired electrons and 59% of the atoms' spin on six Se and one Ag, it has 4 Se at 2.60 Å, where Cd had 4 Se at 2.64 Å."]}, "run_times": {"this_property": ["Our DFT code, r²SCAN DFPT permittivity and Born charges with their ground state (8 atoms, 5×5×5 k-mesh, further k-points of its own for the field's response): 40 s on 16 vCPUs (AMD EPYC).", "Our DFT code, RPA@r²SCAN dielectric matrix at one q-point with its ground state (8 atoms, 4 k-points, 881 empty bands, 150 eV screening cutoff): 19 s on 16 vCPUs (AMD EPYC).", "Our DFT code, DD-RSH-CAM single point (8 atoms, 75 k-points): 60 s on 16 vCPUs (AMD EPYC).", "Our DFT code, DD-RSH-CAM's screened stand-in single point with band energies (8 atoms, 75 k-points, bands at 1 k-point): 71 s on 16 vCPUs (AMD EPYC).", "Our DFT code, r²SCAN single point, 2 runs (8 atoms): 9 s (75 k-points) and 14 s (200 k-points) on 4 vCPUs (AMD EPYC).", "Our DFT code, r²SCAN single point with band energies, 3 runs (8 atoms, 5×5×5 k-mesh): from 10 s (bands at 3 k-points) to 25 s (bands at 70 k-points) on 4 vCPUs (AMD EPYC), summing to 47 s.", "Our DFT code, HSE06 single point with band energies (8 atoms, 75 k-points, bands at 1 k-point): 47 s on 16 vCPUs (AMD EPYC).", "Our DFT code, r²SCAN DFPT Γ-point phonons, permittivity and Born charges with their ground state (8 atoms, 5×5×5 k-mesh, further k-points of its own for the field's response): 67 s on 16 vCPUs (AMD EPYC).", "pydefect, finite-size charge corrections, 28 runs: 2 to 3 s each on 4 vCPUs (AMD EPYC), summing to 71 s.", "Its runs, timed or not, include those on the perfect crystal, and the semilocal search for the defect's structures."]}}